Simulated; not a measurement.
{"formula": "TbRh2Si2", "space_group": "I4/mmm", "property": "surface energy and work function", "of": {"face": "(0 0 1)", "terminations": ["Tb, with Si at 1.22 Å beneath it as cut", "Si, with 2 Rh at 1.27 Å beneath it as cut"]}, "method": {"name": "r²SCAN on a slab", "program": "our DFT code", "known_error": "In our r²SCAN tests, work functions were 0.2 eV too low on average and up to 0.7 (37 faces of 16 crystals), and five elements' mean surface energies within 21% of measurement; compounds' are untested."}, "notes": ["The surface stress is rough: in our test on one face of a metal, it went from 0.8 to 1.9 N/m with the mesh and the thickness.", "The cut breaks 24.5 Tb–Rh (3.21 Å), 24.5 Tb–Si (3.11 Å) and 6.1 Si–Si (2.44 Å) bonds per nm², for the two new faces together.", "The slab's two sides differ, so its energy and stress are their means, and any pair of numbers is in the order of the terminations.", "The slab is bare and stoichiometric. A learned potential (PET-OMat) chose its cut and starting positions, from which r²SCAN relaxed it, with its middle held. A reconstruction may have been missed, and no other thickness was tried.", "The remaining notes are on the crystal's structure and ground state.", "Tb is calculated as trivalent, with its 4f electrons held in the core, so their moment and levels are left out. Its PAW file is pslibrary's, regenerated with an added f projector that was set by agreement with VASP."], "values": {"mean_surface_energy_J_per_m2": 1.68, "work_function_eV": [2.75, 4.68], "mean_tensile_surface_stress_averaged_over_directions_N_per_m": 0.0, "outer_atoms_move_out_from_slab_middle_A": [{"Tb": -0.28}, {"Si": -0.17}]}, "structure": {"cell": {"a": 4.041, "c": 9.962}, "sites": [["Tb", "2a", 0, 0, 0], ["Rh", "4d", 0, 0.5, 0.25], ["Si", "4e", 0, 0, 0.3774]], "relaxed_in": "r²SCAN", "starting_structure": "a measured one from the Crystallography Open Database", "slab": {"atoms": 15, "thickness_A": 14.9, "surface_cell": {"a": 4.04, "b": 4.04, "gamma": 90.0}}}, "ground_state": {"method": "r²SCAN", "program": "our DFT code", "energy_above_hull_meV_per_atom": 0, "magnetic_order_without_4f_moments": "none"}, "notes_on_the_results": {"notes": ["Another cut of this face gives 1.75 J/m²."]}, "run_times": {"this_property": ["The learned potential PET-OMat, first guess at the structure, which DFT may not use (5 atoms): 16 s on 4 vCPUs (AMD EPYC).", "The learned potential PET-OMat, screening and relaxations of candidate slabs, 3 runs (at most 112 atoms): from 38 s (1 face) to 1.9 min (13 faces) on 16 vCPUs (AMD EPYC), summing to 3.5 min.", "Our DFT code, r²SCAN relaxation in a fixed cell, 5 runs (cell with vacuum): from 21 s (15 atoms, 81 k-points, 5 steps) to 62 s (40 atoms, 36 k-points, 6 steps) on 16 vCPUs (AMD EPYC), summing to 3.7 min.", "Our DFT code, r²SCAN single point, 4 runs: from 14 s (5 atoms, 14×14×14 k-mesh) to 64 s (5 atoms, 2,548 k-points) on 4 vCPUs (AMD EPYC), summing to 3.0 min.", "Our DFT code, r²SCAN single point, 6 runs: from 18 s (10 atoms, 1,372 k-points) to 63 s (30 atoms, 98 k-points, cell with vacuum) on 16 vCPUs (AMD EPYC), summing to 4.4 min.", "Together these used 3.3 vCPU-hours.", "These runs were for 5 cuts of its faces together."]}}